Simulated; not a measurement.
{"formula": "NaFe3Al6Si6O21(BO3)3F", "space_group": "R3m", "property": "magnetic ground state among collinear orders", "method": {"name": "r²SCAN+U (U = 2.5 eV on Fe)", "program": "dft", "known_error": "On oxides and halides with a U in our tests, it told rightly whether a magnet has a net moment or is an antiferromagnet in 158 of 184, missed measured ordered moments by 0.3 μB on average, and gave an order to 10 of 11 that really have none. Its competing phases and elements may have used one too. Put on one zero, their energies agreed within 0.13 meV per atom in nine of ten, but about one magnetic run in fifty ended in another state."}, "notes": ["The moments are spins alone, and a site's is that within a sphere whose radius is about 0.4 of its atom's shortest bond.", "A label such as O2 counts that element's sites, in the structure's order.", "In our tests on oxides, the gap in r²SCAN with a U missed measured ones by 0.5 eV on average, and was about as often too wide as too narrow."], "caution": "Some of these results are doubtful; see the notes after them.", "structure": {"cell": {"a": 15.879, "c": 7.199}, "sites": [["Na", "3a", 0, 0, 0.0031], ["Fe", "9b", 0.0687, 0.9313, 0.604], ["Al", "18c", 0.0338, 0.4076, 0.2804], ["Si", "18c", 0.0007, 0.1919, 0.2194], ["B", "9b", 0.2226, 0.7774, 0.4327], ["O", "9b", 0.0907, 0.9093, 0.1373], ["O", "9b", 0.1335, 0.8665, 0.6949], ["O", "9b", 0.2393, 0.7607, 0.8092], ["O", "9b", 0.2726, 0.7274, 0.403], ["O", "18c", 0.0047, 0.1939, 0.4434], ["O", "18c", 0.0465, 0.3808, 0.8091], ["O", "18c", 0.1235, 0.3967, 0.4448], ["F", "3a", 0, 0, 0.4463]], "relaxed_in": "r²SCAN+U (U = 2.5 eV on Fe)", "starting_structure": "a calculated one from the Materials Project"}, "values": {"magnetic_order": "ferrimagnetic", "kind_of_order_is_decided_in_this_method": false, "net_moment_μB_per_formula_unit": 5.0, "magnetisation_T": 0.11, "site_moments_μB": {"Fe": [3.91, -3.9], "O2": [0.21, -0.21], "O4": [0.12, 0.0], "O5": [0.07, -0.07], "F": 0.04}, "list_of_orders": [{"order": "spins opposed in 2/3 of the Fe–Fe pairs at 3.27 Å, 2/3 at 6.97 Å and all at 7.20 Å", "energy_meV_per_magnetic_atom": -13.7}, {"order": "the ground state's order (spins opposed in 2/3 of the Fe–Fe pairs at 3.27 Å, 2/3 at 6.97 Å and none at 7.20 Å)", "energy_meV_per_magnetic_atom": -13.7}, {"order": "spins opposed in 2/3 of the Fe–Fe pairs at 3.27 Å, 1/3 at 6.97 Å and none at 7.20 Å", "energy_meV_per_magnetic_atom": -13.6}, {"order": "spins opposed in 2/3 of the Fe–Fe pairs at 3.27 Å, 1/3 at 6.97 Å and all at 7.20 Å", "energy_meV_per_magnetic_atom": -13.6}, {"order": "parallel spins", "energy_meV_per_magnetic_atom": 0}]}, "ground_state": {"method": "r²SCAN+U", "program": "dft", "energy_above_hull_meV_per_atom": 14}, "notes_on_the_results": {"notes": ["By their coarse meshes of k-points, the list's energies can be several meV off.", "The magnetic order is undecided, since the lowest states are too close to rank with confidence. One of them has opposed spins and no net moment, and the values are for another. Spins are opposed in 2/3 of the Fe–Fe pairs at 3.27 Å.", "This is the lowest state found from nine collinear starts. The list's distances and energies, per Fe, are from rougher runs with fewer k-points, on the structure relaxed from parallel spins. With the two compared states relaxed and with the full k-points, this state lies 14.3 meV per Fe below parallel spins. The list leaves out further states, from −0.2 up.", "By our own fit to the orders' energies, the Fe–Fe pairs at 3.27 Å favour opposed spins, yet this order has 1/3 of them parallel. So a non-collinear order, which this search leaves out, is likely to be lower."]}}